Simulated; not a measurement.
{"formula": "MoPt2Ge2Si", "space_group": "Pmc2_1", "property": "electric field gradients and quadrupole couplings", "method": {"name": "r²SCAN", "program": "dft", "known_error": "These runs use's own PAW data, which differ from the ground state's."}, "notes": ["The gradients are for atoms at rest. Vzz is the tensor's principal value of largest size. A coupling is the size of eQVzz/h, for the isotope's tabulated quadrupole moment Q (Stone, IAEA, INDC(NDS)-0833, 2021). A site's number counts its element's sites in the structure's order.", "Spin–orbit coupling is left out, which can move the gradients at and beside Pt. In our tests it moved some heavy elements' by next to nothing, and Bi's in Bi₂Se₃ by over half."], "caution": "Some of these results are doubtful; see the notes after them.", "values": {"sites": {"Mo": {"Vzz_1e21_V_per_m2": -3.82, "asymmetry": 0.79, "isotope": "95Mo", "quadrupole_coupling_size_MHz": 2.03, "highest_NQR_line_MHz": 0.556}, "Pt1": {"Vzz_1e21_V_per_m2": 11.2, "asymmetry": 0.87, "Vzz_axis": "along a"}, "Pt2": {"Vzz_1e21_V_per_m2": -7.61, "asymmetry": 0.99}, "Ge1": {"Vzz_1e21_V_per_m2": -9.94, "asymmetry": 0.85, "isotope": "73Ge", "quadrupole_coupling_size_MHz": 47.1, "highest_NQR_line_MHz": 7.37}, "Ge2": {"Vzz_1e21_V_per_m2": 8.72, "asymmetry": 0.63, "isotope": "73Ge", "quadrupole_coupling_size_MHz": 41.3, "highest_NQR_line_MHz": 6.66}, "Si": {"Vzz_1e21_V_per_m2": -3.68, "asymmetry": 0.14}}}, "structure": {"cell": {"a": 3.576, "b": 9.325, "c": 5.595}, "sites": [["Mo", "2a", 0, 0.105, 0], ["Pt", "2a", 0, 0.2189, 0.4962], ["Pt", "2b", 0.5, 0.4722, 0.506], ["Ge", "2b", 0.5, 0.0653, 0.3242], ["Ge", "2b", 0.5, 0.2766, 0.8177], ["Si", "2a", 0, 0.3775, 0.1638]], "relaxed_in": "r²SCAN", "starting_structure": "a calculated one from the Open Quantum Materials Database"}, "ground_state": {"method": "r²SCAN", "program": "dft", "energy_above_hull_meV_per_atom": 12, "magnetic_order": "none"}, "notes_on_the_results": {"notes": ["By Löwdin's projections in the DFT code, Pt1's d orbitals hold 8.95 electrons, and dxy + dx²−y² − (dxz + dyz)/2 − dz² is −0.04, with z along the axis of Vzz; Pt2's d orbitals hold 8.94 electrons, and dxy + dx²−y² − (dxz + dyz)/2 − dz² is +0.02, with z along the axis of Vzz. These counts move charge from anions to cations, so they compare only between sites with like neighbours, and to about 0.03 electron. A positive imbalance makes Vzz more positive, but uneven p orbitals, which aren't counted, often outweigh it.", "The gradient at Pt1 and Pt2 is what is left of large parts that cancel.", "At Mo, Ge1, Ge2 and Si, a coarser mesh of k-points may change the gradient by up to a quarter, or by 0.04 × 10²¹ V/m² where it is small.", "We haven't compared a gradient at Pt1 and Pt2 with measurement, so the known error doesn't cover it.", "Where the asymmetry is near 1, Vzz's sign and axis say little."]}, "run_times": {"this_property": ["r²SCAN single point with electric field gradients (12 atoms, 960 k-points): 2.2 min on 4 vCPUs (Intel Xeon).", "r²SCAN single point with electric field gradients on a coarser k-mesh as a check (12 atoms, 462 k-points): 84 s on 4 vCPUs (Intel Xeon).", "r²SCAN single point (12 atoms, 462 k-points): 95 s on 4 vCPUs (Intel Xeon).", "Together these used 21 vCPU-minutes."]}}